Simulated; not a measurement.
{"material": "AlN with Ga on 16.7% of the cation sites, stress-free", "series": ["AlN with 8 X on cation sites, in a cell of 48 formula units, stress-free: the element X changes", "AlN with n Ga on cation sites, in a cell of 48 formula units, stress-free: the number n changes", "Wurtzites with 8 Ga on cation sites, in a cell of 48 formula units, stress-free: the host changes"], "method": "Plane-wave PAW DFT in our DFT code, with static nuclei, in a neutral periodic cell of 48 formula units, Al40Ga8N48. Structures were searched with the learned potential PET-MAD, which also proposed the steps, and relaxed on r²SCAN+rVV10's forces at the k-point (¼, ¼, ¼). Values in r²SCAN, PBEsol and LDA are each relaxed again in that functional, on its own lattice, and HSE06's are single points on the r²SCAN+rVV10 structures. Energies, gaps and charges are taken on four k-points that include Γ, after a search for lower electronic states, which also tries spin in the main method, and in the others if the gap is narrow. A gap is between the last filled and the first empty level there, a defect's included. The smooth cutoff is centred at 570 eV, or 510 eV in HSE06. The cell's size and c/a are free, and it keeps its hexagonal shape. The cations are in one fixed quasi-random arrangement. Coordinations are Hoppe's effective ones, with their weighted bond lengths. The dopants' and vacancies' sites aren't searched again in the reversed state, so it can differ in energy. Uniform reversal is a climbing elastic band on which the columns of atoms along c are held in step. The atoms are otherwise free. A barrier is its top over the starting state. That top wasn't tested for a second unstable direction, so a lower way may lie beside it. The polarisation is half the charge that a reversal moves along c, by Berry phases. Those phases, and the images' and the reversed state's energies, are at (¼, ¼, ¼). The steepest slope is the field along c at which the band's own path would run downhill throughout. Nothing is relaxed in a field, so it only estimates the intrinsic coercive field. Real films switch by nuclei and moving walls, at lower fields. The free path holds no atoms, and its barrier depends on the cell's size. It was searched with PET-MAD, on which its way between the saddles rests. The other methods have only the saddle that is highest in the main one.", "known_errors": ["The checks against measurements give mean differences, for r²SCAN+rVV10 unless another method is named. Our marks were set beforehand. A value's is in brackets, and changes between compositions or stresses have to be within 50% of their size, with 80% going the right way.", "The polarisation, against the remanent one of AlScN, AlBN, AlYN, AlGdN, GaScN and ZnMgO films: 7% off on 15 values (mark 10%); the changes are 37% off; 6 of 6 go the right way. This met our marks.", "The steepest slope of a uniform reversal's energy against its polarisation, in stress-free cells, against alloy films' coercive fields: 4.0 times as large on 9 values (mark 50%). This missed our marks. In clamped AlScN it's 6 times. Films switch by nuclei and moving walls.", "That slope's relative changes, against those of coercive fields: the changes are 39% off; 12 of 14 go the right way. This met our marks.", "Barriers have no measured values. Other dopants weren't checked, nor the effects of vacancies.", "VASP's r²SCAN+rVV10 differs by 1% on 6 barriers (of 228 meV per formula unit on average).", "In undoped crystals, on 24 barriers (of 409 meV per formula unit on average), the differences from the RPA are 3% for r²SCAN+rVV10, 4% for r²SCAN, 8% for PBEsol, 4% for LDA and 2% for HSE06.", "The free path is searched twice, the second time harder, and the lower sound one is kept. ", "Our DFT code warns that the Berry phases' mesh is coarse, but 2×2×4 k-points changed 7 polarisations by 0.2% at most.", "Another quasi-random arrangement of the dopants changed 12 uniform barriers by 4% on average, and 19 meV per formula unit at most."], "starting_state": {"r²SCAN+rVV10": {"a_A": 3.115, "c_A": 5.012, "c_over_a": 1.609, "mean_u": 0.3804, "least_and_most_buckling_of_a_column_A": [0.56, 0.62], "volume_per_cation_site_A3": 21.06, "by_element": {"Al": {"coordination": 4.0, "bond_A": 1.89, "bader_charge_e": 2.5}, "Ga": {"coordination": 4.0, "bond_A": 1.942, "bader_charge_e": 1.66}, "N": {"coordination": 4.0, "bond_A": 1.897, "bader_charge_e": -2.36}}}, "gap_eV": {"r²SCAN+rVV10": 4.37, "HSE06": 5.16}}, "uniform_reversal": {"by the layered hexagonal structure": {"motion": "Each buckled layer flattens, and buckles the other way.", "barrier_meV_per_formula_unit": {"r²SCAN+rVV10": 289.1, "r²SCAN": 299.1, "PBEsol": 256.5, "LDA": 258.2, "HSE06": 287.9}, "polarisation_uC_per_cm2": {"r²SCAN+rVV10": 135.5, "r²SCAN": 135.1, "PBEsol": 134.5, "LDA": 136.8}, "steepest_slope_as_a_field_there_and_back_MV_per_cm": {"r²SCAN+rVV10": [36.4, 36.4], "r²SCAN": [37.1, 37.1], "PBEsol": [32.4, 32.4], "LDA": [33.2, 33.2]}, "reversed_state's_energy_meV_per_formula_unit": {"r²SCAN+rVV10": 0.0, "r²SCAN": 0.0, "PBEsol": 0.0, "LDA": 0.0}, "r²SCAN+rVV10": {"anions'_mean_travel_against_the_cations_A": 1.199, "effective_charge_of_an_anion_over_that_travel_e": -2.97, "images": {"charge_switched_uC_per_cm2": [0.0, 8.2, 19.2, 35.1, 58.6, 91.7, 135.7, 180.7, 213.9, 236.2, 251.7, 262.8, 270.9], "energy_meV_per_formula_unit": [0.0, 20.8, 72.3, 144.8, 224.5, 279.4, 289.5, 278.2, 220.5, 143.0, 72.3, 20.8, 0.0], "largest_force_left_eV_per_A": 0.06}}, "top": {"r²SCAN+rVV10": {"a_A": 3.293, "c_A": 4.221, "c_over_a": 1.282, "mean_u": 0.5002, "least_and_most_buckling_of_a_column_A": [0.0, 0.0], "volume_per_cation_site_A3": 19.82, "by_element": {"Al": {"coordination": 4.6, "bond_A": 1.944, "bader_charge_e": 2.53}, "Ga": {"coordination": 4.5, "bond_A": 1.983, "bader_charge_e": 1.74}, "N": {"coordination": 4.6, "bond_A": 1.95, "bader_charge_e": -2.4}}}, "gap_eV": {"r²SCAN+rVV10": 3.53, "HSE06": 4.32}}}}, "lowest_free_path_found": {"search": "PET-MAD relaxed 10 paths, towards 1 reversed state. The one that was kept, by its r²SCAN+rVV10 top, began as the route by the layered hexagonal structure, taken by single columns. It has 22 high summits in PET-MAD, of which r²SCAN+rVV10 refined 1.", "barrier_meV_per_formula_unit": {"r²SCAN+rVV10": 97.4, "r²SCAN": 93.3, "PBEsol": 94.3, "LDA": 98.6, "HSE06": 93.2}, "r²SCAN+rVV10": {"barrier_eV_per_cell": 4.68, "barrier_over_the_lowest_uniform_one": 0.34, "columns_at_the_top": {"under a fifth of the way": 8, "on their way": 1, "over four fifths of the way": 15}}, "top": {"r²SCAN+rVV10": {"a_A": 3.125, "c_A": 5.084, "c_over_a": 1.627, "mean_u": 0.5373, "least_and_most_buckling_of_a_column_A": [-0.64, 0.66], "volume_per_cation_site_A3": 21.5, "by_element": {"Al": {"coordination": 3.9, "bond_A": 1.885, "bader_charge_e": 2.5}, "Ga": {"coordination": 4.0, "bond_A": 1.938, "bader_charge_e": 1.66}, "N": {"coordination": 3.9, "bond_A": 1.893, "bader_charge_e": -2.36}}}, "gap_eV": {"r²SCAN+rVV10": 3.98, "HSE06": 4.75}}}, "changes": {"from": "AlN, stress-free", "the barrier to uniform reversal by the layered hexagonal structure, in meV per formula unit": {"r²SCAN+rVV10": 62.9, "r²SCAN": 64.3, "PBEsol": 62.0, "LDA": 64.1, "HSE06": 64.3, "methods_agree_on_the_sign": "yes"}, "the barrier on the lowest free path found, in meV per formula unit": {"r²SCAN+rVV10": 2.4, "r²SCAN": 1.9, "PBEsol": 1.8, "LDA": 2.6, "HSE06": 1.2, "methods_agree_on_the_sign": "too close to tell"}, "the polarisation that reverses by the layered hexagonal structure, in μC/cm²": {"r²SCAN+rVV10": 0.5, "r²SCAN": 0.4, "PBEsol": 0.7, "LDA": 0.8, "methods_agree_on_the_sign": "yes"}}, "r²SCAN+rVV10_structure_at_the_top_by_the_layered_hexagonal_structure": {"cell_A": [[9.879, 0.0, 0.0], [0.0, 11.407, 0.0], [0.0, 0.0, 8.441]], "fractional_positions": {"Al": "0.0000 0.0006 0.9699; 0.1658 0.2495 0.9700; 0.0004 0.1661 0.2200; 0.1653 0.4150 0.2181; 0.9995 0.0006 0.4702; 0.1656 0.2493 0.4701; 0.0000 0.1662 0.7201; 0.1646 0.4149 0.7221; 0.0000 0.5002 0.9679; 0.1651 0.7508 0.9699; 0.9997 0.6667 0.2198; 0.1657 0.9178 0.2181; 0.9997 0.5004 0.4722; 0.1647 0.7506 0.4703; 0.9995 0.6665 0.7204; 0.1657 0.9179 0.7220; 0.3324 0.0006 0.9701; 0.4999 0.2494 0.9716; 0.3327 0.1669 0.2180; 0.5002 0.4148 0.2183; 0.5006 0.2490 0.4684; 0.3323 0.1667 0.7220; 0.3326 0.4988 0.9715; 0.5008 0.7503 0.9682; 0.5002 0.9186 0.2200; 0.5012 0.7505 0.4719; 0.5001 0.9183 0.7201; 0.8342 0.2500 0.9683; 0.6669 0.1664 0.2216; 0.6678 0.0004 0.4703; 0.8339 0.2499 0.4718; 0.6677 0.1663 0.7184; 0.8344 0.4160 0.7201; 0.6673 0.4998 0.9679; 0.8340 0.7497 0.9678; 0.8341 0.9173 0.2219; 0.6677 0.5002 0.4720; 0.8342 0.7501 0.4723; 0.6678 0.6674 0.7201; 0.8342 0.9169 0.7182", "Ga": "0.3326 0.0004 0.4700; 0.5007 0.4150 0.7214; 0.3324 0.6669 0.2186; 0.3327 0.4989 0.4690; 0.3327 0.6676 0.7216; 0.6676 0.0002 0.9698; 0.8347 0.4160 0.2199; 0.6681 0.6674 0.2199", "N": "0.9997 0.0008 0.2202; 0.1659 0.2492 0.2197; 0.0000 0.1664 0.4704; 0.1629 0.4145 0.4703; 0.9998 0.0007 0.7202; 0.1660 0.2491 0.7207; 0.9998 0.1664 0.9699; 0.1646 0.4153 0.9701; 0.0028 0.5017 0.2200; 0.1622 0.7525 0.2198; 0.9998 0.6661 0.4708; 0.1635 0.9161 0.4701; 0.0009 0.5006 0.7204; 0.1623 0.7526 0.7206; 0.9996 0.6661 0.9696; 0.1654 0.9171 0.9703; 0.3328 0.0004 0.2136; 0.5001 0.2478 0.2200; 0.3327 0.1697 0.4698; 0.5031 0.4149 0.4635; 0.3326 0.0005 0.7267; 0.5001 0.2458 0.7202; 0.3328 0.1679 0.9704; 0.5013 0.4157 0.9764; 0.3320 0.4960 0.2133; 0.5012 0.7535 0.2202; 0.3328 0.6694 0.4702; 0.5019 0.9162 0.4704; 0.3302 0.4971 0.7273; 0.5030 0.7528 0.7202; 0.3329 0.6675 0.9702; 0.4982 0.9161 0.9699; 0.6675 0.0002 0.2268; 0.8340 0.2471 0.2205; 0.6673 0.1676 0.4700; 0.8340 0.4164 0.4769; 0.6676 0.0002 0.7135; 0.8339 0.2489 0.7198; 0.6674 0.1694 0.9702; 0.8340 0.4163 0.9633; 0.6655 0.4991 0.2199; 0.8366 0.7518 0.2205; 0.6674 0.6667 0.4770; 0.8346 0.9164 0.4704; 0.6689 0.5009 0.7203; 0.8346 0.7508 0.7198; 0.6674 0.6667 0.9633; 0.8364 0.9153 0.9700"}}, "run_times": ["one route's r²SCAN+rVV10 relaxations and elastic bands in our DFT code, with starts and steps from PET-MAD (96 atoms): 553 s on 4 vCPUs (AMD EPYC).", "a search for paths with PET-MAD, and its r²SCAN+rVV10 saddles in our DFT code (96 atoms): 2,344 s on 8 vCPUs (AMD EPYC).", "a search for paths with PET-MAD, and its r²SCAN+rVV10 saddles in our DFT code (96 atoms): 5,003 s on 16 vCPUs (AMD EPYC).", "r²SCAN+rVV10 single points in our DFT code, with a search for lower electronic states and Bader charges (96 atoms): 231 s on 16 vCPUs (AMD EPYC).", "the phases, bands and saddle relaxed again in r²SCAN, in our DFT code, with steps from PET-MAD (96 atoms): 269 s on 8 vCPUs (AMD EPYC).", "r²SCAN single points in our DFT code, with a search for lower electronic states (96 atoms): 47 s on 16 vCPUs (AMD EPYC).", "the phases, bands and saddle relaxed again in PBEsol, in our DFT code, with steps from PET-MAD (96 atoms): 297 s on 8 vCPUs (AMD EPYC).", "PBEsol single points in our DFT code, with a search for lower electronic states (96 atoms): 31 s on 16 vCPUs (AMD EPYC).", "the phases, bands and saddle relaxed again in LDA, in our DFT code, with steps from PET-MAD (96 atoms): 180 s on 8 vCPUs (AMD EPYC).", "LDA single points in our DFT code, with a search for lower electronic states (96 atoms): 41 s on 16 vCPUs (AMD EPYC).", "HSE06 single points in our DFT code, with a search for lower electronic states (96 atoms): 30 s on one H200.", "r²SCAN+rVV10 single points in our DFT code, with a search for lower electronic states and Berry phases (96 atoms): 93 s on 8 vCPUs (AMD EPYC).", "r²SCAN single points in our DFT code, with a search for lower electronic states and Berry phases (96 atoms): 85 s on 16 vCPUs (AMD EPYC).", "PBEsol single points in our DFT code, with a search for lower electronic states and Berry phases (96 atoms): 47 s on 16 vCPUs (AMD EPYC).", "LDA single points in our DFT code, with a search for lower electronic states and Berry phases (96 atoms): 49 s on 16 vCPUs (AMD EPYC)."]}